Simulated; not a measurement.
{"formula": "Ag3In(AsO4)2", "space_group": "C2/m", "property": "relaxed structure and formation energy", "method": {"name": "r²SCAN", "program": "dft", "known_error": "On oxides and halides in our tests, it missed measured formation enthalpies by 0.07 eV per atom and volumes by 1% on average. Its competing phases and elements may have used any of our builds. Put on one zero, their energies agreed within 0.13 meV per atom in nine of ten, but about one magnetic run in fifty ended in another state."}, "notes": ["The hull is built from a list of measured and predicted phases of these elements, in the same method. Most of those were relaxed by a learned potential and then loosely by DFT, which in a few left the potential's cell as it was.", "In our tests the cohesive energies of 22 transition metals missed by 0.4 eV per atom on average, and a compound carries its elements' errors in proportion.", "A label such as Ag1 counts that element's sites, in the structure's order.", "Our list of phases has no other structure of this formula, so none was compared.", "r²SCAN puts Cu's and Ag's filled d levels too high, so such a compound's gap is typically 0.8 to 1.5 eV too narrow, and can close."], "caution": "Some of these results are doubtful; see the notes after them.", "values": {"formation_energy_eV_per_atom": -1.109, "energy_above_hull_meV_per_atom": 10, "cohesive_energy_eV_per_atom": 3.93, "band_gap_eV": 0.84, "gap_is_direct": false, "least_direct_gap_eV": 1.03, "density_g_per_cm3": 6.31, "volume_Å3_per_atom": 13.46, "magnetic_order": "none", "dimensions_of_bonding": 3, "is_polar": false, "nearest_neighbours_Å": {"As–O": 1.68, "In–O": 2.16, "Ag–O": 2.25}, "neighbours": {"Ag1": "6 O (2 at 2.25 and 4 at 2.65 Å, the nearest two 180° apart) [AgO₆ octahedron, uneven bonds, angles 70 to 110°]", "Ag2": "8 O (4 at 2.25 to 2.53 and 4 at 3.00 to 3.04 Å) [2 more O at 3.60 Å]", "In": "6 O (4 at 2.16 and 2 at 2.17 Å) [InO₆ octahedron, angles 85 to 95°]", "As": "4 O (1 at 1.68, 1 at 1.69 and 2 at 1.71 Å) [AsO₄ tetrahedron, angles 104 to 113°]", "O1": "1 As at 1.69 Å, 1 In at 2.17 Å (As–O–In 131°) and 1 Ag at 2.48 Å", "O2": "1 As at 1.68 Å and 4 Ag (2 at 2.25 and 2 at 3.00 Å)", "O3": "1 As at 1.71 Å, 1 In at 2.16 Å (As–O–In 129°) and 2 Ag at 2.53 and 2.65 Å"}, "shortest_distances_of_other_pairs_Å": {"Ag–As": 3.16, "Ag–Ag": 3.27, "Ag–In": 3.6}, "lowest_mixture_of_other_formulas": [{"formula": "Ag3In2(AsO4)3", "space_group": "C2/c", "share_of_atoms": 0.714, "formation_energy_eV_per_atom": -1.265, "structure_is_by_analogy": true}, {"formula": "Ag3AsO4", "space_group": "C2/c", "share_of_atoms": 0.286, "formation_energy_eV_per_atom": -0.757, "structure_is_by_analogy": true}], "energy_above_that_mixture_meV_per_atom": 10}, "structure": {"cell": {"a": 9.048, "b": 5.743, "c": 7.259, "beta": 92.7}, "sites": [["Ag", "2a", 0, 0, 0], ["Ag", "4i", 0.3215, 0, 0.8123], ["In", "2c", 0, 0, 0.5], ["As", "4i", 0.3443, 0, 0.2963], ["O", "4i", 0.2388, 0, 0.4816], ["O", "4i", 0.2386, 0, 0.1002], ["O", "8j", 0.0391, 0.2657, 0.7072]], "relaxed_in": "r²SCAN", "before_relaxation": {"source": "a calculated one, made by putting other elements into a structure from the Materials Project or the Crystallography Open Database and relaxing it with the learned potential PET-OMat", "space_group": "C2/m", "cell": {"a": 9.191, "b": 5.874, "c": 7.334, "beta": 93.13}, "sites": [["Ag", "2a", 0, 0, 0], ["Ag", "4i", 0.3234, 0, 0.8074], ["In", "2c", 0, 0, 0.5], ["As", "4i", 0.3432, 0, 0.294], ["O", "4i", 0.2374, 0, 0.4808], ["O", "4i", 0.2383, 0, 0.0933], ["O", "8j", 0.0394, 0.2658, 0.7084]]}}, "notes_on_the_results": {"notes": ["A learned potential took the relaxation's first steps, and DFT finished it. Its relaxation looked for no distortion of lower symmetry, except any that an order of spins or orbitals brings. A separate calculation of its harmonic phonons, in the same method, gave an imaginary mode. That may mean that the crystal would distort at 0 K. These values are for the structure as given.", "Through its 6 O, Ag1 shares faces with 2 Ag, edges with 4 Ag and 2 In, and corners with 6 As. Through its 8 O, Ag2 shares faces with 1 Ag and 1 In, edges with 4 Ag and 3 As, and corners with 6 Ag, 2 In and 2 As. Through its 6 O, In shares faces with 2 Ag, edges with 2 Ag, and corners with 4 Ag and 6 As. Through its 4 O, As shares edges with 3 Ag, and corners with 5 Ag and 3 In.", "The formation energy is relative to fcc Ag, tetragonal In, black As (not its usual form) and O₂ molecules.", "No lower state came from starting with parallel or opposed spins.", "The band gap is indirect, from a point near k = (0, 0.53, 0.5) to Γ. The least direct gap lies at Γ. Here k is in the reciprocal axes of the conventional cell."]}, "run_times": {"relaxation_and_ground_state": ["The learned potential PET-MAD, first guess at the structure, which DFT may not use (14 atoms): 13 s on 4 vCPUs (AMD EPYC).", "r²SCAN single point, 4 runs (14 atoms): from 9 s (60 k-points, light settings) to 19 s (200 k-points) on 4 vCPUs (AMD EPYC), summing to 61 s.", "r²SCAN single point (14 atoms, 256 k-points): 7 s on 16 vCPUs (AMD EPYC).", "r²SCAN relaxation (14 atoms, 100 k-points, 6 steps): 12 s on 16 vCPUs (AMD EPYC).", "r²SCAN single point with band energies (14 atoms, 147 k-points, bands at 188 k-points): 13 s on 16 vCPUs (AMD EPYC).", "r²SCAN single point with band energies, 2 runs (14 atoms, 147 k-points): 15 s (bands at 13 k-points) and 15 s (bands at 15 k-points) on 4 vCPUs (AMD EPYC).", "Together these used 15 vCPU-minutes."]}}